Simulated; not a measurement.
{"formula": "AuInSnSe3", "space_group": "Cmcm", "property": "band gap under pressure", "method": {"name": "r²SCAN+rVV10, from cells of slightly less and more volume with the shape and atoms relaxed, at 0 K", "program": "dft", "known_error": "In our tests of r²SCAN on nine mostly stiff crystals without moments, the gap's dE/d ln V was on average 1.0 eV from the measured one and its dE/dP 7 meV per GPa, though a soft crystal's error per GPa can be many times that."}, "notes": ["The slopes leave out spin–orbit coupling, which can change them."], "caution": "The crystal's structure or ground state is in some doubt; see the notes after the results.", "structure": {"cell": {"a": 3.977, "b": 14.093, "c": 10.732}, "sites": [["Au", "4c", 0, 0.339, 0.25], ["In", "4a", 0, 0, 0], ["Sn", "4c", 0, 0.6898, 0.25], ["Se", "4c", 0, 0.0508, 0.25], ["Se", "8f", 0, 0.3671, 0.0232]], "relaxed_in": "r²SCAN+rVV10", "starting_structure": "a calculated one from the Open Quantum Materials Database"}, "values": {"gap_slope_with_pressure_meV_per_GPa": -151, "gap_slope_with_log_volume_eV": 6.28, "least_direct_gap_slope_with_log_volume_eV": 4.44, "hydrostatic_bulk_modulus_GPa": 41.7}, "ground_state": {"method": "r²SCAN+rVV10", "program": "dft", "energy_above_hull_meV_per_atom": 29, "band_gap_eV": 0.39, "band_gap_with_spin_orbit_eV": 0.33, "magnetic_order": "none"}, "notes_on_the_results": {"notes": ["With 1% less and more volume (steps of 0.01 in ln V), and the shape and atoms relaxed, the pressure changes by +0.42 and −0.41 GPa, which is a bulk modulus of 41.7 GPa. Each 1% of volume changes a by 0.28%, b by 0.67% and c by 0.05%.", "The r²SCAN+rVV10 gap changes by −62 meV when squeezed and by +64 meV when stretched, so dE/d ln V is 6.28 eV and dE/dP is −150.8 meV per GPa.", "The least direct gap changes by −44 meV when squeezed and by +44 meV when stretched, so its dE/d ln V is 4.44 eV and its dE/dP is −106.6 meV per GPa.", "The remaining notes are on the crystal's structure and ground state.", "In r²SCAN+rVV10, a gap as narrow as this crystal's is often half the real one, or less."]}, "run_times": {"this_property": ["r²SCAN+rVV10 relaxation in a fixed cell, 8 runs (12 atoms, 144 k-points): from 9 s (1 step) to 21 s (5 steps) on 16 vCPUs (AMD EPYC), summing to 2.0 min.", "r²SCAN+rVV10 single point with band energies, 3 runs (12 atoms, 96 k-points, bands at 35 k-points): 8 to 10 s each on 16 vCPUs (AMD EPYC), summing to 26 s.", "Together these used 39 vCPU-minutes."]}}